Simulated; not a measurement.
{"formula": "La2PdPt3Ga4", "space_group": "P-4m2", "property": "relaxed structure and formation energy", "method": {"name": "r²SCAN", "program": "dft", "known_error": "On alloys and other crystals with few anions or none in our tests, it missed measured formation enthalpies by 0.05 eV per atom and volumes by 1.5% on average. Its competing phases and elements may have used any of our builds. Put on one zero, their energies agreed within 0.13 meV per atom in nine of ten, but about one magnetic run in fifty ended in another state."}, "notes": ["A learned potential took the relaxation's first steps, and DFT finished it. No distortion of lower symmetry was looked for, except any that an order of spins or orbitals brings, so the crystal may be unstable against one.", "The values with spin–orbit coupling rest on a further run, with no atom moved. All the others leave it out.", "The hull is built from a list of measured and predicted phases of these elements, in the same method. Most of those were relaxed by a learned potential and then loosely by DFT, which in a few left the potential's cell as it was.", "In our tests the cohesive energies of 22 transition metals missed by 0.4 eV per atom on average, and a compound carries its elements' errors in proportion.", "The states at the Fermi level are averaged over about 0.1 eV.", "A label such as Pt1 counts that element's sites, in the structure's order.", "The formation energy is relative to double hcp La, fcc Pd (ferromagnetic in r²SCAN, unlike the real metal; the moments lower that metal by about 10 meV per Pd atom), fcc Pt and α-Ga.", "Our list of phases has no other structure of this formula, so none was compared."], "caution": "Some of these results are doubtful; see the notes after them.", "structure": {"cell": {"a": 4.384, "c": 10.168}, "sites": [["La", "2g", 0, 0.5, 0.2536], ["Pd", "1a", 0, 0, 0], ["Pt", "1b", 0.5, 0.5, 0], ["Pt", "2g", 0, 0.5, 0.6304], ["Ga", "1c", 0.5, 0.5, 0.5], ["Ga", "1d", 0, 0, 0.5], ["Ga", "2g", 0, 0.5, 0.8754]], "relaxed_in": "r²SCAN", "before_relaxation": {"source": "a calculated one from the Alexandria database", "space_group": "P-4m2", "cell": {"a": 4.396, "c": 10.307}, "sites": [["La", "2g", 0, 0.5, 0.2544], ["Pd", "1a", 0, 0, 0], ["Pt", "1b", 0.5, 0.5, 0], ["Pt", "2g", 0, 0.5, 0.6305], ["Ga", "1c", 0.5, 0.5, 0.5], ["Ga", "1d", 0, 0, 0.5], ["Ga", "2g", 0, 0.5, 0.8743]]}}, "values": {"formation_energy_eV_per_atom": -1.047, "energy_above_hull_meV_per_atom": 0, "cohesive_energy_eV_per_atom": 5.08, "band_gap_eV": 0.0, "states_at_fermi_level_per_eV_per_atom": 0.62, "unenhanced_sommerfeld_coefficient_mJ_per_K2_per_mol_of_atoms": 1.46, "density_g_per_cm3": 10.61, "volume_Å3_per_atom": 19.54, "magnetic_order": "none", "formation_energy_with_spin_orbit_eV_per_atom": -1.037, "band_gap_with_spin_orbit_eV": 0.0, "states_at_fermi_level_with_spin_orbit_per_eV_per_atom": 0.58, "dimensions_of_bonding": 3, "is_polar": false, "nearest_neighbours_Å": {"Pt–Ga": 2.49, "Pd–Ga": 2.53, "La–Pt": 3.32}, "neighbours": {"La": "6 Pt (4 at 3.32 and 2 at 3.38 Å), 8 Ga (4 at 3.33 and 4 at 3.37 Å) and 2 Pd at 3.38 Å", "Pd": "4 Ga at 2.53 Å, 4 Pt at 3.10 Å and 4 La at 3.38 Å [distorted cuboctahedron]", "Pt1": "4 Ga at 2.53 Å, 4 Pd at 3.10 Å and 4 La at 3.38 Å [distorted cuboctahedron]", "Pt2": "5 Ga (1 at 2.49 and 4 at 2.56 Å) and 4 La at 3.32 Å", "Ga1 and Ga2": "4 Pt at 2.56 Å, 4 Ga at 3.10 Å and 4 La at 3.33 Å", "Ga3": "3 Pt (1 at 2.49 and 2 at 2.53 Å), 2 Pd at 2.53 Å and 4 La at 3.37 Å"}, "lowest_mixture_of_other_formulas": [{"formula": "LaPt2Ga2", "space_group": "P4/nmm", "share_of_atoms": 0.5, "formation_energy_eV_per_atom": -1.074, "structure_is_by_analogy": true}, {"formula": "LaPdPtGa2", "space_group": "P4/nmm", "share_of_atoms": 0.5, "formation_energy_eV_per_atom": -1.002, "structure_is_from": "OQMD"}], "energy_above_that_mixture_meV_per_atom": -9}, "notes_on_the_results": {"notes": ["In a separate calculation of its elastic constants at 0 K, a strain lowered the structure's energy, so it came out mechanically unstable. These values are for it undistorted.", "The relaxed crystal is itself among the listed phases, one from Alexandria.", "No lower state came from starting with parallel or opposed spins."]}, "run_times": {"relaxation_and_ground_state": ["The learned potential PET-MAD, first guess at the structure, which DFT may not use (10 atoms): 13 s on 4 vCPUs (Intel Xeon).", "r²SCAN single point, 8 runs (10 atoms): from 11 s (192 k-points, light settings) to 36 s (192 k-points, spin-polarised, light settings) on 4 vCPUs (AMD EPYC), summing to 2.9 min.", "r²SCAN single point, 4 runs (20 atoms, spin-polarised, light settings): from 17 s (98 k-points) to 29 s (96 k-points) on 16 vCPUs (AMD EPYC), summing to 88 s.", "r²SCAN relaxation (10 atoms, 196 k-points, 5 steps): 28 s on 4 vCPUs (AMD EPYC).", "r²SCAN single point with band energies (10 atoms, 256 k-points, bands at 115 k-points): 14 s on 16 vCPUs (AMD EPYC).", "r²SCAN single point with density of states (10 atoms, 147 k-points, 1,176-point k-mesh for the density of states): 13 s on 16 vCPUs (AMD EPYC).", "r²SCAN+SOC single point with density of states (10 atoms, 147 k-points, 1,176-point k-mesh for the density of states): 38 s on 16 vCPUs (AMD EPYC).", "Together these used 55 vCPU-minutes."]}}